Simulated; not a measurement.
{"formula": "Ca2La3Ir2", "space_group": "C2/m", "property": "optical response and colour of a metal", "method": {"name": "r²SCAN", "program": "dft", "known_error": "In our tests on 21 metals, its reflectance near 633 nm missed the measured one by 4 percentage points in the median, but by 19 to 28 in copper, TiN and AuAl₂, and in an earlier test by 38 in VN."}, "notes": ["The spectrum is that of independent particles, without local fields or spin–orbit coupling. The free electrons' damping isn't calculated, but taken as 0.1 eV. The transitions between bands are smeared by 0.1 eV, and their lifetimes, which would smooth peaks and dips, are left out.", "A reflectance is a flat surface's at normal incidence, and the colour is that of its mirror reflection in daylight. They and ε are means over polarisations. The film is free-standing and has that mean ε, and the sunlight is AM1.5G. The sphere is far smaller than the wavelength, and a value for a range is a mean over photon energy.", "r²SCAN misplaces the f levels of La, so the transitions from or to them are unreliable.", "The lowest plasmon is taken as the first energy at which ε₁ rises through zero with an ε₂ under 2, or under 5 if that zero is sharp. The strongest peak of energy loss can lie far higher. Over 8 eV ε₁ often grazes zero, so the plasmon can be many eV wide, and another zero could have counted. Its energy hasn't been tested against measurement."], "structure": {"cell": {"a": 12.899, "b": 3.983, "c": 9.45, "beta": 118.55}, "sites": [["Ca", "4i", 0.3207, 0, 0.1942], ["La", "2a", 0, 0, 0], ["La", "4i", 0.1178, 0, 0.4295], ["Ir", "4i", 0.3309, 0, 0.748]], "relaxed_in": "r²SCAN", "starting_structure": "a calculated one from the Alexandria database"}, "values": {"unscreened_plasma_energy_of_free_electrons_eV": 2.5, "least_unscreened_plasma_energy_over_polarisations_eV": 2.09, "polarisation_of_plasmon_and_onset": "in the direction in which the crystal conducts best", "lowest_plasmon_eV": 11.06, "interband_onset_eV": null, "reflectance_percent": {"450 nm": 45, "550 nm": 47, "633 nm": 52, "650 nm": 55}, "permittivity_at_633_nm": {"ε1": -3.3, "ε2": 12}, "interband_ε2": {"0.5 eV": 71, "0.75 eV": 40, "1 eV": 30, "1.25 eV": 27, "1.5 eV": 24, "2 eV": 12, "3 eV": 11, "5 eV": 6.5}, "plasmonic_quality_−ε1/ε2_at_633_nm": 0.27, "colour_CIELAB": {"L*": 74, "a*": 3, "b*": 2, "C*": 4}, "sunlight_absorbed_by_an_opaque_piece_percent": 44, "daylight_through_a_10_nm_film_percent": 36, "width_of_hyperbolic_range_eV": 0.0, "absorption_of_a_small_sphere_in_water_um2_per_um3": {"400 to 700 nm": 21, "700 to 1350 nm": 6.0}, "mean_interband_ε2_from_800_to_2500_nm": 35}, "ground_state": {"method": "r²SCAN", "program": "dft", "energy_above_hull_meV_per_atom": 28, "magnetic_order": "none"}, "notes_on_the_results": {"notes": ["The free electrons' plasma energy is 2.50 eV (2.9 along b, 2.4 nearly perpendicular to the ab plane and 2.1 at 3° from a). The plasmon is given for light polarised in the direction in which the crystal conducts best. That polarisation's ε₁ first rises through zero at 2.02 eV, but with an ε₂ of 12 that is too damped to count as a plasmon. The lowest zero that is sharp, or has little loss, is the plasmon at 11.06 eV.", "For light polarised in the direction in which the crystal conducts best, the ε₂ of the transitions between bands is already over 1 at 0.3 eV, the lowest energy that is looked at, so no onset is given. A clear window, in which it stays under 1 just above the plasmon, is looked for only where the plasmon lies under 5 eV.", "At 633 nm, by axis, ε is −6.5 + 12i at 11° from c, −2.9 + 12i at 39° from a and −0.65 + 13i along b. Depending on the polarisation, the reflectance runs from 47 to 58%, a contrast of 11 points.", "The absorption of a small sphere of it in water has no strong, clear peak between 0.5 and 5 eV, but rises to 78 μm² per μm³ by 5 eV. The sphere's plasmon needs ε₁ near −3.5 and a small ε₂.", "From 2.03 eV to 2.90 eV, ε₁ is negative for one polarisation and positive for another, and that is the widest of several such stretches. But to count as hyperbolic it has to be larger in size than ε₂ in both, and no such range is 0.05 eV wide. Within that stretch it comes nearest at 2.36 eV, where ε is −2.5 + 9.0i at 23° from c and 2.0 + 13i along b."]}, "run_times": {"this_property": ["r²SCAN single point with independent-particle optics (7 atoms, 288 k-points, 159 bands, k·p interpolation between the k-points): 2.9 min on 4 vCPUs (AMD EPYC)."]}}